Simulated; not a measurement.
{"fragment": "NH3", "formula": "H3N", "covered_by": "PhEt*, 2 in the cell, or 1.2 a nm²", "abbreviations": {"PhEt": "ethylbenzene, C8H10"}, "face": "Mo(321)", "about": "Part of a network of reactions for the thermal atomic layer deposition of Mo on itself. The slab was cut from the crystal at rev-vdW-DF2's lattice (a = 3.149 Å), and is 8.2 Å thick, with its lowest 45% of atoms held. It has narrow (110) terraces, between close-packed steps. In rev-vdW-DF2's tests of this slab with Cl, CO and an adatom, a finer k-mesh than the energies' moved an energy of adsorption by up to 0.02 eV (0.9%), a wider cell (where the site was the same) by 0.010 eV (0.5%), and more held layers by 0.007 eV (0.4%), where the percentages are of those energies' mean size.", "method": "Plane-wave PAW DFT in our DFT code. rev-vdW-DF2 made the structures and vibrations, from starts that learned potentials proposed, and r²SCAN+rVV10, optB88-vdW and RPBE are single points on those structures. optB88-vdW is close kin to rev-vdW-DF2, so their agreement shows little. RPBE has no dispersion, so it binds large fragments too weakly, to the slab and to each other. A star marks what is adsorbed. Energies are electronic, with no zero-point energy unless they say so. PET-MAD ran with D3 dispersion. The slab is Mo99, with its lowest 45 atoms held, in a cell of 1.67 nm² by 27.5 Å, with a dipole correction. Its k-mesh is 2×2 shifted for structures and 2×2 shifted for energies, which are extrapolated from a Gaussian smearing of 0.2 eV. Each energy had a search for lower electronic states. rev-vdW-DF2's also tested for a magnet, and the other methods have spin only where it found one. In a bond or a structure the slab's atoms are marked (s) and the layer's (l), and z is from the slab's highest atom under the layer alone. Atoms count as bonded within 1.22 times the sum of their covalent radii plus 0.1 Å, and hollows of different stacking aren't told apart. Wavenumbers are with the slab held still, so by the reduced mass the stretch of a bond to one of its atoms is too low, by up to about half where that atom is much the lighter. The layer is held still too, so the stretch of a heavy atom's bond to one of its light atoms can be several times too low. The layer's copies are spectators, and whatever the equation names is added to them. Every structure has that same count, which stay whole on the slab but are arranged anew, and its energy is taken against the layer alone, as its own search arranged it, which needn't be the lowest way. What is added can squeeze the spectators into the rest of a small cell, which can cost more than on a wide face at this coverage. Only a metal atom that is added, bare or in a complex, may bond to spectators, and not if one of its ligands is their like. Any other bond to one counts as another species, and so as another step. Whether such a layer would form, or last at a process's temperature, isn't tested here.", "the_layer_alone_in_rev-vdW-DF2": {"copies_by_their_bonds": {"C to 1 Mo (×2); C to 2 Mo (×4)": 1, "C to 1 Mo (×3); C to 2 Mo (×4); H to 1 Mo": 1}}, "known_errors": ["Against 9 binding energies of H, O and small molecules on Ru, Rh and Ir, derived from measurements, the mean absolute error was 0.33 eV (29% of the mean size) in rev-vdW-DF2, 0.49 (43%) in r²SCAN+rVV10, 0.33 (29%) in optB88-vdW and 0.29 (25%) in RPBE. In rev-vdW-DF2, all of them were too strong. RPBE's error is mostly that of NH₃ and two alkanes, which it binds too weakly or not at all. In rev-vdW-DF2, 7 differences between them of over 0.2 eV (0.61 on average) were 25% off, and 100% had the right sign. So rev-vdW-DF2 missed our pass mark (0.2 eV and 25%, with differences under 50% off and 85% right in sign). Trends between faces are barely tested. No measured case had a halogen, a precursor or a large ligand, or was on Mo or a compound.", "That check is of clean faces. Among spectators only two values were checked, water's binding among O on Ru and CO's barrier to burning among O on Rh (with 0.44 of a layer, against the measured 0.5), and the mean absolute error was 0.18 eV (20% of the mean size) in rev-vdW-DF2, 0.33 (37%) in r²SCAN+rVV10, 0.18 (21%) in optB88-vdW and 0.27 (30%) in RPBE. These are too few for a pass.", "A lower arrangement may exist. A fragment that is no step's reactant has seldom had such a start.", "Of 161 random states and tops on covered faces, a search twice as long from another seed found one lower by over 0.1 eV for 29 (18%), by 1.12 eV at most, and only a higher one for 25. It found one for 1 of the 2 that had none.", "In 14 random cases with no spin in the narrower cells, VASP's r²SCAN+rVV10 gave the saddles' heights over their two ends within 0.008 eV of this program's on average (1.0% of their mean size), and 0.04 eV at worst."], "search": "The learned potential PET-MAD relaxed 65 starts, and then 32 changes to the lowest. Another learned potential relaxed the lowest again. DFT relaxed 4 of the proposed structures.", "reaction": "NH3(g) → NH3*", "its_energy_eV": {"covered": {"rev-vdW-DF2": -1.0, "r²SCAN+rVV10": -1.1, "optB88-vdW": -1.03, "RPBE": -0.58, "range": "0.52 eV, 56% of their mean size (0.10 eV without RPBE)", "signs": "agree"}, "clean": {"rev-vdW-DF2": -1.19, "r²SCAN+rVV10": -1.3, "optB88-vdW": -1.19, "RPBE": -0.76}}, "rise_from_the_clean_face_eV": {"rev-vdW-DF2": 0.18, "r²SCAN+rVV10": 0.2, "optB88-vdW": 0.16, "RPBE": 0.18, "range": "0.04 eV, 22% of their mean size (0.04 eV without RPBE)", "signs": "agree"}, "in_rev-vdW-DF2": {"bonded": "N to 1 Mo", "bonded_on_the_clean_face": "N to 1 Mo", "bonds_to_the_slab_Å": {"N1–Mo(s)": [2.29]}, "own_bonds_Å": {"N1–H2": 1.02, "N1–H3": 1.03, "N1–H4": 1.03}, "bader_charge_e": 0.05, "bader_charges_e": {"N1": -1.08, "H2": 0.38, "H3": 0.38, "H4": 0.37}, "work_function_eV": {"the_layer_alone": 3.6, "with_it": 3.35}, "wavenumbers_cm-1": "45 66 105 309 492 506 1131 1570 1578 3305 3416 3435", "to_the_nearest_spectators_Å": ["H3–H(l) 2.46", "H3–H(l) 4.01"], "structure_Å": "N1 0.00 0.00 2.23; H2 0.88 -0.14 2.73; H3 -0.35 0.93 2.47; H4 -0.68 -0.69 2.58; Mo(s) 0.42 -0.10 -0.02; H(l) -2.28 2.43 2.16; H(l) -0.26 4.92 2.05"}, "notes": ["Some of the clean face's values are from a cell of another width."], "run_times": ["a search for a fragment's layers with the learned potential PET-MAD (225 atoms): 5,498 s on 16 vCPUs (AMD EPYC).", "anneals by molecular dynamics, and relaxations with a learned potential, and not DFT (135 atoms): 91 s on one shared H100.", "relaxations with a learned potential, and not DFT, 2 runs (135 to 139 atoms): 1 to 2 s each on one shared H100.", "rev-vdW-DF2 relaxation of a slab in our DFT code, 8 runs (135 to 139 atoms): 321 to 1,463 s each on 16 vCPUs (AMD EPYC, Intel Xeon).", "rev-vdW-DF2 single point on a slab in our DFT code, with a search for lower electronic states, 3 runs (135 to 139 atoms): 79 to 937 s each on 16 vCPUs (AMD EPYC, Intel Xeon).", "a search for a fragment's poses with the learned potential PET-MAD (103 atoms): 135 s on 16 vCPUs (Intel Xeon).", "a search for a fragment's poses among spectators with the learned potential PET-MAD (139 atoms): 478 s on 16 vCPUs (AMD EPYC).", "r²SCAN+rVV10 single point on a slab in our DFT code, with a search for lower electronic states, 2 runs (135 to 139 atoms): 502 to 747 s each on 16 vCPUs (AMD EPYC, Intel Xeon).", "optB88-vdW single point on a slab in our DFT code, with a search for lower electronic states, 2 runs (135 to 139 atoms): 79 to 86 s each on 16 vCPUs (AMD EPYC).", "RPBE single point on a slab in our DFT code, with a search for lower electronic states, 2 runs (135 to 139 atoms): 54 to 60 s each on 16 vCPUs (AMD EPYC).", "rev-vdW-DF2 force constants of an adsorbate by finite differences in our DFT code (139 atoms): 997 s on 16 vCPUs (AMD EPYC)."]}